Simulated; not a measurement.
{"formula": "InTe", "space_group": "Pm-3m", "property": "surface energy and work function", "of": {"face": "(1 1 1)", "termination": "half a plane of Te, with In at 1.11 Å beneath it as cut"}, "method": {"name": "r²SCAN+rVV10 on a slab", "program": "dft", "known_error": "In our r²SCAN tests, work functions were 0.2 eV too low on average and up to 0.7 (37 faces of 16 crystals), and five elements' mean surface energies within 21% of measurement; compounds' are untested."}, "notes": ["The surface stress is rough: in our test on one face of a metal, it went from 0.8 to 1.9 N/m with the mesh and the thickness.", "The cut leaves half of one plane on each side, and a face that ends in a whole plane can have very different values.", "The cut breaks 23.6 In–Te (3.32 Å) bonds per nm², for the two new faces together.", "The slab is bare and stoichiometric. A learned potential (PET-OMat) chose its cut and starting positions, from which r²SCAN+rVV10 relaxed it, with its middle held. A reconstruction may have been missed, and no other thickness was tried.", "The values leave out spin–orbit coupling."], "caution": "Some of these results are doubtful; see the notes after them.", "values": {"surface_energy_J_per_m2": null, "work_function_eV": 4.92, "tensile_surface_stress_averaged_over_directions_N_per_m": 0.5, "outer_atoms_move_out_from_slab_middle_A": {"Te": -0.83}}, "structure": {"cell": {"a": 3.829}, "sites": [["In", "1a", 0, 0, 0], ["Te", "1b", 0.5, 0.5, 0.5]], "relaxed_in": "r²SCAN+rVV10", "starting_structure": "a calculated one from the Materials Project", "slab": {"atoms": 28, "thickness_A": 15.5, "surface_cell": {"a": 5.42, "b": 9.38, "gamma": 90.0}}}, "ground_state": {"method": "r²SCAN+rVV10", "program": "dft", "energy_above_hull_meV_per_atom": 322, "magnetic_order": "none"}, "notes_on_the_results": {"notes": ["Relaxed in a learned potential, the crystal would itself distort in this face's cell. That may have lowered the surface energy by up to 0.19 J/m², so it isn't given as a value. The slab's free planes may have distorted too, so its other values are less sure.", "Relaxing moves Te atoms by up to 1.3 Å, so the values are of a face that has rearranged, and may no longer end as it was cut.", "The atoms of so soft a crystal can stay where the learned potential left them, with forces under the limit, so the outer atoms' moves are unsure.", "The remaining notes are on the crystal's structure and ground state.", "The crystal lies 322 meV per atom above another structure of this formula, one built by analogy with a form of InSe, in space group R3m."]}, "run_times": {"this_property": ["The learned potential PET-OMat, first guess at the structure, which DFT may not use (2 atoms): 9 s on 4 vCPUs (AMD EPYC).", "The learned potential PET-OMat, screening and relaxations of candidate slabs, 3 runs (at most 112 atoms): from 31 s (1 face) to 1.9 min (8 faces) on 16 vCPUs (AMD EPYC), summing to 3.2 min.", "r²SCAN+rVV10 relaxation in a fixed cell (36 atoms, 25 k-points, cell with vacuum, 8 steps): 6 s on one H100 GPU.", "r²SCAN+rVV10 relaxation in a fixed cell, 3 runs (cell with vacuum): from 24 s (16 atoms, 50 k-points, 4 steps) to 1.8 min (36 atoms, 25 k-points, 9 steps) on 16 vCPUs (AMD EPYC), summing to 3.0 min.", "r²SCAN+rVV10 single point (36 atoms, 56 k-points, cell with vacuum): 4 s on one H100 GPU.", "r²SCAN+rVV10 single point, 3 runs (4 atoms): from 12 s (2,040 k-points) to 79 s (1,800 k-points) on 4 vCPUs, summing to 2.6 min.", "r²SCAN+rVV10 single point, 3 runs (cell with vacuum): from 22 s (16 atoms, 120 k-points) to 71 s (36 atoms, 56 k-points) on 16 vCPUs (AMD EPYC), summing to 2.5 min.", "Together these used 2.5 vCPU-hours and 11 s of an H100.", "These runs were for 4 cuts of its faces together."]}}